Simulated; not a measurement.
{"formula": "Ti6C3O2N", "space_group": "C2/m", "property": "optical response and colour of a metal", "method": {"name": "r²SCAN", "program": "dft", "known_error": "In our tests on 21 metals, its reflectance near 633 nm missed the measured one by 4 percentage points in the median, but by 19 to 28 in copper, TiN and AuAl₂, and in an earlier test by 38 in VN."}, "notes": ["The spectrum is that of independent particles, without local fields or spin–orbit coupling. The free electrons' damping isn't calculated, but taken as 0.1 eV. The transitions between bands are smeared by 0.1 eV, and their lifetimes, which would smooth peaks and dips, are left out.", "A reflectance is a flat surface's at normal incidence, and the colour is that of its mirror reflection in daylight. They and ε are means over polarisations. The film is free-standing and has that mean ε, and the sunlight is AM1.5G. The sphere is far smaller than the wavelength, and a value for a range is a mean over photon energy. The dip is the lowest clear local minimum from 390 to 750 nm, and its place is only rough.", "The lowest plasmon is taken as the first energy at which ε₁ rises through zero with an ε₂ under 2, or under 5 if that zero is sharp. The strongest peak of energy loss can lie far higher. Over 8 eV ε₁ often grazes zero, so the plasmon can be many eV wide, and another zero could have counted. Its energy hasn't been tested against measurement."], "values": {"unscreened_plasma_energy_of_free_electrons_eV": 4.32, "least_unscreened_plasma_energy_over_polarisations_eV": 3.17, "polarisation_of_plasmon_and_onset": "in the direction in which the crystal conducts best", "lowest_plasmon_eV": 12.06, "interband_onset_eV": null, "reflectance_percent": {"450 nm": 25, "550 nm": 33, "633 nm": 57, "650 nm": 61}, "permittivity_at_633_nm": {"ε1": -4.3, "ε2": 6.3}, "dip_in_reflectance": {"wavelength_nm": 470, "reflectance_percent": 24}, "interband_ε2": {"0.5 eV": 103, "0.75 eV": 49, "1 eV": 19, "1.25 eV": 14, "1.5 eV": 12, "2 eV": 5.8, "3 eV": 6.7, "5 eV": 9.5}, "plasmonic_quality_−ε1/ε2_at_633_nm": 0.68, "colour_CIELAB": {"L*": 67, "a*": 16, "b*": 16, "C*": 23}, "sunlight_absorbed_by_an_opaque_piece_percent": 42, "daylight_through_a_10_nm_film_percent": 58, "width_of_hyperbolic_range_eV": 0.0, "absorption_of_a_small_sphere_in_water_um2_per_um3": {"400 to 700 nm": 26, "700 to 1350 nm": 5.9}, "mean_interband_ε2_from_800_to_2500_nm": 33}, "structure": {"cell": {"a": 5.243, "b": 9.084, "c": 5.297, "beta": 109.3}, "sites": [["Ti", "4i", 0.2666, 0, 0.7597], ["Ti", "8j", 0.2503, 0.1611, 0.2329], ["C", "2a", 0, 0, 0], ["C", "4g", 0, 0.3325, 0], ["O", "4h", 0, 0.1663, 0.5], ["N", "2d", 0, 0.5, 0.5]], "relaxed_in": "r²SCAN", "starting_structure": "a calculated one from the Alexandria database"}, "ground_state": {"method": "r²SCAN", "program": "dft", "energy_above_hull_meV_per_atom": 0, "magnetic_order": "none"}, "notes_on_the_results": {"notes": ["The free electrons' plasma energy is 4.32 eV (4.9 along b, 4.7 at 32° from a and 3.2 at 13° from c). The plasmon is given for light polarised in the direction in which the crystal conducts best. That polarisation's ε₁ first rises through zero at 2.26 eV, but with an ε₂ of 4.3 that is too damped to count as a plasmon. With such a loss a zero counts only if its width is under a fifth of its energy, and this one's width is 0.90 eV. The lowest zero that is sharp, or has little loss, is the plasmon at 12.06 eV.", "Up to 8 eV, the mean ε₂ of the transitions between bands has a local peak of 10 at 5.6 eV. For light polarised in the direction in which the crystal conducts best, the ε₂ of the transitions between bands is already over 1 at 0.3 eV, the lowest energy that is looked at, so no onset is given. A clear window, in which it stays under 1 just above the plasmon, is looked for only where the plasmon lies under 5 eV.", "At 633 nm, by axis, ε is −5.6 + 5.0i at 10° from a, −4.4 + 4.1i along b and −3.0 + 9.9i at 30° from c. Depending on the polarisation, the reflectance runs from 50 to 63%, a contrast of 13 points.", "Between 0.5 and 5 eV, a small sphere of it in water absorbs with its most prominent peak at 2.07 eV, where its cross-section for each volume is 42 μm² per μm³ and ε is −2.5 + 3.9i for the polarisation that absorbs most. The sphere's plasmon needs ε₁ near −3.5 and a small ε₂.", "From 6.04 eV to 6.98 eV, ε₁ is negative for one polarisation and positive for another, and that is the widest of several such stretches. But to count as hyperbolic it has to be larger in size than ε₂ in both, and no such range is 0.05 eV wide. Within that stretch it comes nearest at 6.76 eV, where ε is −1.9 + 8.2i along b and 0.91 + 7.4i perpendicular to the ab plane."]}, "run_times": {"this_property": ["r²SCAN single point with independent-particle optics (12 atoms, 525 k-points, 123 bands, k·p interpolation between the k-points): 48 s on 16 vCPUs (AMD EPYC)."]}}